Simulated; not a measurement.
{"series": "Core levels after adsorption of WF6 on the close-packed faces of bare metals", "what_changes": "the metal", "about": "These values are gathered from the members' own records, and the series may have further members that aren't given here. A pair of members is compared in the methods that have both. The methods disagree on it if two put it in opposite orders, each by more than any stated margin, and it's otherwise too close to tell if one is within that margin. Signs are counted likewise. A percentage is null where the mean size is within the margin. Agreement between methods doesn't show that they're right.", "quantities": [{"quantity": "W 4f7/2 binding energy from the Fermi level, in eV", "methods_and_checks": ["Plane-wave PAW DFT in VASP 6.6.1, as the difference of total energies with and without a core hole, corrected on a surface for the hole's periodic images. Each functional takes the same structure, which r²SCAN+rVV10 in our DFT code relaxed, mostly from a learned potential's proposal. Each element's binding energies are tied to one measured line, so the functionals' agreement on their size shows little, and it's their changes between members that test them. The runs have a frozen core, and on our test molecules r²SCAN's 2p shifts of Al, Si, P and S were on average 6 to 7% larger than all-electron PySCF's, by up to 0.6 eV, and some metals' were off by as large a share or more. A small shift whose initial- and final-state parts nearly cancel can be off by a larger one. A member with unlike atoms of an element gives the sort that its note names. Unless the quantity names an element, that atom can be of another element from one member to the next, as the one that binds comes first. Outside metals each face has its own zero, its vacuum level, so a change of binding energy between faces includes that of their potentials, and spectra wouldn't show it as it stands. Members can differ in their site and coverage, and their own records have the known errors."], "members": [{"member": "bare Al(111)", "note": "4f7/2 of W in WF6, bonded to 6 F; its own record has a doubt; its sort is unchecked against measurements", "r²SCAN": 32.81, "RPBE": 32.97, "PBEsol": 33.03}, {"member": "bare Co(0001)", "note": "4f7/2 of W in WF6, bonded to 6 F, and to Co of the surface; its own record has a doubt; its sort is unchecked against measurements", "r²SCAN": 33.8, "RPBE": 33.9, "PBEsol": 33.9}, {"member": "bare Mo(110)", "note": "4f7/2 of W in WF6, bonded to 6 F, and to Mo of the surface; its own record has a doubt; its sort is unchecked against measurements", "r²SCAN": 33.51, "RPBE": 33.42, "PBEsol": 33.39}, {"member": "bare Ru(0001)", "note": "4f7/2 of W in WF6, bonded to 6 F, and to Ru of the surface; its sort is unchecked against measurements", "r²SCAN": 34.04, "RPBE": 33.9, "PBEsol": 33.87}, {"member": "bare Rh(111)", "note": "4f7/2 of W in WF6, bonded to 6 F, and to Rh of the surface; its sort is unchecked against measurements", "r²SCAN": 34.34, "RPBE": 34.14, "PBEsol": 34.07}, {"member": "bare W(110)", "note": "4f7/2 of W in WF6, bonded to 6 F; its sort is unchecked against measurements", "r²SCAN": 34.13, "RPBE": 33.97, "PBEsol": 33.93}], "agreement": {"margin": 0.1, "all methods": {"on_each_member's_sign": {"agree": 6, "disagree": 0}, "on_each_pair's_order": {"agree": 12, "disagree": 0, "too_close_to_tell": 3}}, "RPBE against r²SCAN": {"on_each_member's_sign": {"agree": 6, "disagree": 0}, "on_each_pair's_order": {"agree": 12, "disagree": 0, "too_close_to_tell": 3}, "mean_difference": -0.055, "mean_absolute_difference_as_percent_of_the_mean_size": 0.4, "mean_absolute_difference_in_changes_between_members_as_percent_of_their_mean_size": 27.0}, "PBEsol against r²SCAN": {"on_each_member's_sign": {"agree": 6, "disagree": 0}, "on_each_pair's_order": {"agree": 12, "disagree": 0, "too_close_to_tell": 3}, "mean_difference": -0.0733, "mean_absolute_difference_as_percent_of_the_mean_size": 0.5, "mean_absolute_difference_in_changes_between_members_as_percent_of_their_mean_size": 34.9}}}, {"quantity": "shift from free WF6's W bonded to 6 F, in eV", "methods_and_checks": ["Plane-wave PAW DFT in VASP 6.6.1, as the difference of total energies with and without a core hole, corrected on a surface for the hole's periodic images. Each functional takes the same structure, which r²SCAN+rVV10 in our DFT code relaxed, mostly from a learned potential's proposal. Each element's binding energies are tied to one measured line, so the functionals' agreement on their size shows little, and it's their changes between members that test them. The runs have a frozen core, and on our test molecules r²SCAN's 2p shifts of Al, Si, P and S were on average 6 to 7% larger than all-electron PySCF's, by up to 0.6 eV, and some metals' were off by as large a share or more. A small shift whose initial- and final-state parts nearly cancel can be off by a larger one. A member with unlike atoms of an element gives the sort that its note names. Unless the quantity names an element, that atom can be of another element from one member to the next, as the one that binds comes first. Outside metals each face has its own zero, its vacuum level, so a change of binding energy between faces includes that of their potentials, and spectra wouldn't show it as it stands. Members can differ in their site and coverage, and their own records have the known errors."], "members": [{"member": "bare Al(111)", "note": "4f7/2 of W in WF6, bonded to 6 F; counted from free WF6's W bonded to 6 F; its own record has a doubt; its sort is unchecked against measurements", "r²SCAN": -8.99, "RPBE": -8.24, "PBEsol": -8.06}, {"member": "bare Co(0001)", "note": "4f7/2 of W in WF6, bonded to 6 F, and to Co of the surface; counted from free WF6's W bonded to 6 F; its own record has a doubt; its sort is unchecked against measurements", "r²SCAN": -7.05, "RPBE": -6.5, "PBEsol": -6.17}, {"member": "bare Mo(110)", "note": "4f7/2 of W in WF6, bonded to 6 F, and to Mo of the surface; counted from free WF6's W bonded to 6 F; its own record has a doubt; its sort is unchecked against measurements", "r²SCAN": -7.73, "RPBE": -7.32, "PBEsol": -7.05}, {"member": "bare Ru(0001)", "note": "4f7/2 of W in WF6, bonded to 6 F, and to Ru of the surface; counted from free WF6's W bonded to 6 F; its sort is unchecked against measurements", "r²SCAN": -6.78, "RPBE": -6.41, "PBEsol": -6.14}, {"member": "bare Rh(111)", "note": "4f7/2 of W in WF6, bonded to 6 F, and to Rh of the surface; counted from free WF6's W bonded to 6 F; its sort is unchecked against measurements", "r²SCAN": -6.39, "RPBE": -6.07, "PBEsol": -5.82}, {"member": "bare W(110)", "note": "4f7/2 of W in WF6, bonded to 6 F; counted from free WF6's W bonded to 6 F; its sort is unchecked against measurements", "r²SCAN": -6.82, "RPBE": -6.53, "PBEsol": -6.33}], "agreement": {"margin": 0.1, "all methods": {"on_each_member's_sign": {"agree": 6, "disagree": 0}, "on_each_pair's_order": {"agree": 12, "disagree": 1, "too_close_to_tell": 2}}, "RPBE against r²SCAN": {"on_each_member's_sign": {"agree": 6, "disagree": 0}, "on_each_pair's_order": {"agree": 12, "disagree": 0, "too_close_to_tell": 3}, "mean_difference": 0.448, "mean_absolute_difference_as_percent_of_the_mean_size": 6.1, "mean_absolute_difference_in_changes_between_members_as_percent_of_their_mean_size": 18.8}, "PBEsol against r²SCAN": {"on_each_member's_sign": {"agree": 6, "disagree": 0}, "on_each_pair's_order": {"agree": 12, "disagree": 1, "too_close_to_tell": 2}, "mean_difference": 0.698, "mean_absolute_difference_as_percent_of_the_mean_size": 9.6, "mean_absolute_difference_in_changes_between_members_as_percent_of_their_mean_size": 19.7}}}, {"quantity": "F 1s binding energy from the Fermi level, in eV", "methods_and_checks": ["Plane-wave PAW DFT in VASP 6.6.1, as the difference of total energies with and without a core hole, corrected on a surface for the hole's periodic images. Each functional takes the same structure, which r²SCAN+rVV10 in our DFT code relaxed, mostly from a learned potential's proposal. Each element's binding energies are tied to one measured line, so the functionals' agreement on their size shows little, and it's their changes between members that test them. The runs have a frozen core, and on our test molecules r²SCAN's 2p shifts of Al, Si, P and S were on average 6 to 7% larger than all-electron PySCF's, by up to 0.6 eV, and some metals' were off by as large a share or more. A small shift whose initial- and final-state parts nearly cancel can be off by a larger one. A member with unlike atoms of an element gives the sort that its note names. Unless the quantity names an element, that atom can be of another element from one member to the next, as the one that binds comes first. Outside metals each face has its own zero, its vacuum level, so a change of binding energy between faces includes that of their potentials, and spectra wouldn't show it as it stands. Members can differ in their site and coverage, and their own records have the known errors."], "members": [{"member": "bare Al(111)", "note": "1s of F in WF6, bonded to W, and to Al of the surface; its sort is unchecked against measurements", "r²SCAN": 685.57, "RPBE": 685.54, "PBEsol": 685.73}, {"member": "bare Co(0001)", "note": "1s of F in WF6, bonded to W, and to 2 Co of the surface; its own record has a doubt; its sort is unchecked against measurements", "r²SCAN": 683.73, "RPBE": 683.64, "PBEsol": 683.76}, {"member": "bare Mo(110)", "note": "1s of F in WF6, bonded to W, and to 2 Mo of the surface; its own record has a doubt; its sort is unchecked against measurements", "r²SCAN": 684.17, "RPBE": 684.12, "PBEsol": 684.26}, {"member": "bare Ru(0001)", "note": "1s of F in WF6, bonded to W, and to Ru of the surface; the mean of 1 at 683.06 and 3 at 684.07 in r²SCAN; its sort is unchecked against measurements", "r²SCAN": 683.82, "RPBE": 683.8, "PBEsol": 683.91}, {"member": "bare Rh(111)", "note": "1s of F in WF6, bonded to W, and to Rh of the surface; its sort is unchecked against measurements", "r²SCAN": 683.4, "RPBE": 683.37, "PBEsol": 683.47}, {"member": "bare W(110)", "note": "1s of F in WF6, bonded to W, and to W of the surface; its sort is unchecked against measurements", "r²SCAN": 684.86, "RPBE": 684.86, "PBEsol": 684.97}], "agreement": {"margin": 0.1, "all methods": {"on_each_member's_sign": {"agree": 6, "disagree": 0}, "on_each_pair's_order": {"agree": 14, "disagree": 0, "too_close_to_tell": 1}}, "RPBE against r²SCAN": {"on_each_member's_sign": {"agree": 6, "disagree": 0}, "on_each_pair's_order": {"agree": 14, "disagree": 0, "too_close_to_tell": 1}, "mean_difference": -0.0367, "mean_absolute_difference_as_percent_of_the_mean_size": 0.0, "mean_absolute_difference_in_changes_between_members_as_percent_of_their_mean_size": 3.7}, "PBEsol against r²SCAN": {"on_each_member's_sign": {"agree": 6, "disagree": 0}, "on_each_pair's_order": {"agree": 14, "disagree": 0, "too_close_to_tell": 1}, "mean_difference": 0.0917, "mean_absolute_difference_as_percent_of_the_mean_size": 0.0, "mean_absolute_difference_in_changes_between_members_as_percent_of_their_mean_size": 5.3}}}, {"quantity": "shift from free WF6's F bonded to W, in eV", "methods_and_checks": ["Plane-wave PAW DFT in VASP 6.6.1, as the difference of total energies with and without a core hole, corrected on a surface for the hole's periodic images. Each functional takes the same structure, which r²SCAN+rVV10 in our DFT code relaxed, mostly from a learned potential's proposal. Each element's binding energies are tied to one measured line, so the functionals' agreement on their size shows little, and it's their changes between members that test them. The runs have a frozen core, and on our test molecules r²SCAN's 2p shifts of Al, Si, P and S were on average 6 to 7% larger than all-electron PySCF's, by up to 0.6 eV, and some metals' were off by as large a share or more. A small shift whose initial- and final-state parts nearly cancel can be off by a larger one. A member with unlike atoms of an element gives the sort that its note names. Unless the quantity names an element, that atom can be of another element from one member to the next, as the one that binds comes first. Outside metals each face has its own zero, its vacuum level, so a change of binding energy between faces includes that of their potentials, and spectra wouldn't show it as it stands. Members can differ in their site and coverage, and their own records have the known errors."], "members": [{"member": "bare Al(111)", "note": "1s of F in WF6, bonded to W, and to Al of the surface; counted from free WF6's F bonded to W; its sort is unchecked against measurements", "r²SCAN": -3.76, "RPBE": -3.63, "PBEsol": -3.51}, {"member": "bare Co(0001)", "note": "1s of F in WF6, bonded to W, and to 2 Co of the surface; counted from free WF6's F bonded to W; its own record has a doubt; its sort is unchecked against measurements", "r²SCAN": -4.65, "RPBE": -4.72, "PBEsol": -4.47}, {"member": "bare Mo(110)", "note": "1s of F in WF6, bonded to W, and to 2 Mo of the surface; counted from free WF6's F bonded to W; its own record has a doubt; its sort is unchecked against measurements", "r²SCAN": -4.59, "RPBE": -4.57, "PBEsol": -4.34}, {"member": "bare Ru(0001)", "note": "1s of F in WF6, bonded to W, and to Ru of the surface; the mean of 1 at -5.28 and 3 at -4.28 in r²SCAN; counted from free WF6's F bonded to W; its sort is unchecked against measurements", "r²SCAN": -4.53, "RPBE": -4.47, "PBEsol": -4.26}, {"member": "bare Rh(111)", "note": "1s of F in WF6, bonded to W, and to Rh of the surface; counted from free WF6's F bonded to W; its sort is unchecked against measurements", "r²SCAN": -4.86, "RPBE": -4.79, "PBEsol": -4.58}, {"member": "bare W(110)", "note": "1s of F in WF6, bonded to W, and to W of the surface; counted from free WF6's F bonded to W; its sort is unchecked against measurements", "r²SCAN": -3.62, "RPBE": -3.6, "PBEsol": -3.45}], "agreement": {"margin": 0.1, "all methods": {"on_each_member's_sign": {"agree": 6, "disagree": 0}, "on_each_pair's_order": {"agree": 11, "disagree": 0, "too_close_to_tell": 4}}, "RPBE against r²SCAN": {"on_each_member's_sign": {"agree": 6, "disagree": 0}, "on_each_pair's_order": {"agree": 11, "disagree": 0, "too_close_to_tell": 4}, "mean_difference": 0.0383, "mean_absolute_difference_as_percent_of_the_mean_size": 1.4, "mean_absolute_difference_in_changes_between_members_as_percent_of_their_mean_size": 13.3}, "PBEsol against r²SCAN": {"on_each_member's_sign": {"agree": 6, "disagree": 0}, "on_each_pair's_order": {"agree": 12, "disagree": 0, "too_close_to_tell": 3}, "mean_difference": 0.233, "mean_absolute_difference_as_percent_of_the_mean_size": 5.4, "mean_absolute_difference_in_changes_between_members_as_percent_of_their_mean_size": 9.2}}}, {"quantity": "shift from the substrate's own line, of a surface atom that the species has changed, in eV", "methods_and_checks": ["Plane-wave PAW DFT in VASP 6.6.1, as the difference of total energies with and without a core hole, corrected on a surface for the hole's periodic images. Each functional takes the same structure, which r²SCAN+rVV10 in our DFT code relaxed, mostly from a learned potential's proposal. Each element's binding energies are tied to one measured line, so the functionals' agreement on their size shows little, and it's their changes between members that test them. The runs have a frozen core, and on our test molecules r²SCAN's 2p shifts of Al, Si, P and S were on average 6 to 7% larger than all-electron PySCF's, by up to 0.6 eV, and some metals' were off by as large a share or more. A small shift whose initial- and final-state parts nearly cancel can be off by a larger one. A member with unlike atoms of an element gives the sort that its note names. Unless the quantity names an element, that atom can be of another element from one member to the next, as the one that binds comes first. Outside metals each face has its own zero, its vacuum level, so a change of binding energy between faces includes that of their potentials, and spectra wouldn't show it as it stands. Members can differ in their site and coverage, and their own records have the known errors."], "members": [{"member": "bare Al(111)", "note": "2p3/2 of surface Al bonded to 9 Al, and to F of the species; its sort is unchecked against measurements", "r²SCAN": 0.56, "RPBE": 0.58, "PBEsol": 0.57}, {"member": "bare Co(0001)", "note": "2p3/2 of surface Co bonded to 9 Co, and to F of the species; its own record has a doubt; its sort is unchecked against measurements", "r²SCAN": -0.11, "RPBE": -0.16, "PBEsol": -0.16}, {"member": "bare Mo(110)", "note": "3d5/2 of surface Mo bonded to 10 Mo, and to F of the species; its own record has a doubt; its sort is unchecked against measurements", "r²SCAN": 0.01, "RPBE": -0.01, "PBEsol": 0.0}, {"member": "bare Ru(0001)", "note": "3d5/2 of surface Ru bonded to 9 Ru, and to F of the species; its sort is unchecked against measurements", "r²SCAN": -0.21, "RPBE": -0.22, "PBEsol": -0.18}, {"member": "bare Rh(111)", "note": "3d5/2 of surface Rh bonded to 9 Rh, and to F of the species; its sort is unchecked against measurements", "r²SCAN": -0.24, "RPBE": -0.27, "PBEsol": -0.25}, {"member": "bare W(110)", "note": "4f7/2 of surface W bonded to 10 W, and to F of the species; its sort is unchecked against measurements", "r²SCAN": 0.12, "RPBE": 0.11, "PBEsol": 0.13}], "agreement": {"margin": 0.1, "all methods": {"on_each_member's_sign": {"agree": 5, "disagree": 0, "too_close_to_tell": 1}, "on_each_pair's_order": {"agree": 12, "disagree": 0, "too_close_to_tell": 3}}, "RPBE against r²SCAN": {"on_each_member's_sign": {"agree": 5, "disagree": 0, "too_close_to_tell": 1}, "on_each_pair's_order": {"agree": 13, "disagree": 0, "too_close_to_tell": 2}, "mean_difference": -0.0167, "mean_absolute_difference_as_percent_of_the_mean_size": 11.2, "mean_absolute_difference_in_changes_between_members_as_percent_of_their_mean_size": 8.2}, "PBEsol against r²SCAN": {"on_each_member's_sign": {"agree": 5, "disagree": 0, "too_close_to_tell": 1}, "on_each_pair's_order": {"agree": 12, "disagree": 0, "too_close_to_tell": 3}, "mean_difference": -0.00333, "mean_absolute_difference_as_percent_of_the_mean_size": 9.6, "mean_absolute_difference_in_changes_between_members_as_percent_of_their_mean_size": 9.4}}}]}